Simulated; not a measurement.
{"formula": "Ba13Sn8Si6As22", "space_group": "I-42m", "property": "point defect", "of": {"defect": "K on Ba's site", "site": ["Ba", "2a", 0, 0, 0]}, "method": {"name": "r²SCAN+rVV10 supercell at one k-point, searched from several starting structures in PBEsol, corrected for its size, and set against HSE06's band edges", "program": "VASP 6.6.1, with our DFT code for the band edges and the permittivity, and pydefect 0.10.1 for the correction", "known_error": "Twenty-four acceptors' levels were 0.26 eV from measured ones on average, and mostly too deep; formation energies were 0.5 eV off for Schottky and Frenkel pairs, nearly all in halides, and a like calculation of neutral oxygen vacancies was 0.8 eV off."}, "notes": ["Only the nearest neighbours are listed, so longer bonds may be left out."], "caution": "Some of these results are doubtful; see the notes after them.", "values": {"host_band_gap_eV": 1.18, "stable_charges": [0, -1], "transition_levels": [{"charges": "0/-1", "above_valence_band_eV": 0.03, "below_conduction_band_eV": 1.15, "kind": "shallow acceptor"}], "formation_energy_with_fermi_level_at_valence_band_top_eV": {"0": 0.65, "-1": 0.68}, "formation_energy_with_fermi_level_in_mid_gap_eV": 0.09, "growth_for_these_energies": {"favours_the_defect": "most", "chemical_potentials_from_elements_at_0_K_eV": {"K": -1.16, "Ba": -2.7}, "in_equilibrium_with": ["solid BaSiAs₂ from Alexandria", "solid Ba₂SiAs₄ from our own calculations", "solid K₂SiAs₂ from the Materials Project", "solid KSn₃As₃ from the Materials Project"]}}, "structure": {"cell": {"a": 14.488, "c": 13.624}, "sites": [["Ba", "2a", 0, 0, 0], ["Ba", "8i", 0.1675, 0.1675, 0.326], ["Ba", "16j", 0.1255, 0.367, 0.5844], ["Sn", "16j", 0.0497, 0.2279, 0.8334], ["Si", "4d", 0, 0.5, 0.25], ["Si", "8i", 0.0846, 0.0846, 0.5994], ["As", "4e", 0, 0, 0.2844], ["As", "8g", 0.1868, 0, 0.5], ["As", "8i", 0.1695, 0.1695, 0.9738], ["As", "8i", 0.1791, 0.1791, 0.6981], ["As", "16j", 0.0922, 0.3982, 0.3444]], "relaxed_in": "r²SCAN+rVV10", "starting_structure": "a measured one from the Crystallography Open Database"}, "ground_state": {"method": "r²SCAN+rVV10", "program": "our DFT code", "energy_above_hull_meV_per_atom": 0, "magnetic_order": "none"}, "notes_on_the_results": {"notes": ["Charges from +1 to −1 were calculated, in a supercell of 49 atoms whose images lie 12.3 Å apart. There, at one mean-value k-point, away from Γ, VASP relaxed eleven defect structures with PBEsol, and then, with r²SCAN+rVV10, the best at each charge that the defect held. A relaxation stops, often at its first step in the second functional, once it is predicted to gain under 4 meV more in the first or 8 meV in the second, and that gain is counted. One that runs out of steps may have up to 50 meV left. The size correction (after Kumagai and Oba) uses a static permittivity taken as 20 to 23 by axis. In our DFT code's perturbation theory with r²SCAN a polar vibration is too near zero in frequency to fix the permittivity, and that vibration is taken as real and very soft. Of three sites it is on the one that is lowest at a charge of −1, by 0.06 and 0.20 eV in PBEsol. Its other charges were started only there, and on another site its levels may differ.", "Aligned by the mean electrostatic potential, HSE06's valence-band top lies 0.15 eV below r²SCAN+rVV10's, and its conduction-band bottom 0.12 eV above r²SCAN+rVV10's, whose gap is 0.90 eV with the supercell's settings. These values leave out spin–orbit coupling, which narrows the ground state's gap by 0.02 eV. Unless it is said below, a deep level stays put while those edges move, so its depth changes by that edge's shift.", "The level (0/−1) is shallow: no deeper state of its hole was found by a search that began in PBEsol, and a hydrogen-like model with a calculated band mass of 0.93 free-electron masses binds it by roughly 0.029 eV. No positive state was found to be stable in the gap (though the crossing (+1/−1) lies only 0.34 eV inside the valence band).", "At a charge of −1, it has 6 As at 3.65 to 3.88 Å and 8 Sn at 4.04 Å, where Ba had 6 As at 3.49 to 3.88 Å and 8 Sn at 4.07 Å.", "At a charge of +1 it or the atoms near it can rearrange, but the best such structure that was found misses being stable by 0.71 eV where it comes nearest: it has 6 As at 3.54 to 4.00 Å and 8 Sn at 3.95 to 4.18 Å, where Ba had 6 As at 3.49 to 3.88 Å and 8 Sn at 4.07 Å, and one As atom has moved 0.8 Å off its site, and two As have formed a bond of 2.70 Å.", "These numbers aren't settled, and are only for information. With the Fermi level at the valence-band top, the formation energy came out at 1.37 eV at a charge of +1.", "With the Fermi level less than 0.50 eV below the conduction-band bottom its energy is below zero, so it would form until it had pushed the Fermi level back.", "The remaining notes are on the crystal's structure and ground state.", "At its size, the gap in r²SCAN+rVV10 is typically 20 to 40% too narrow, by our tests, and can be under half the real one."]}, "run_times": {"this_property": ["Our DFT code, r²SCAN single point (49 atoms, 2×2×2 k-mesh): 42 s on 4 vCPUs (AMD EPYC).", "Our DFT code, r²SCAN single point (49 atoms, 3×3×3 k-mesh): 23 s on 16 vCPUs (AMD EPYC).", "Our DFT code, r²SCAN single point with band energies, 4 runs (49 atoms): from 41 s (3×3×3 k-mesh, bands at 4 k-points) to 87 s (2×2×2 k-mesh, bands at 30 k-points) on 16 vCPUs, summing to 4.3 min.", "Our DFT code, HSE06 single point with band energies (49 atoms, 4 k-points, bands at 1 k-point): 15 min on 32 vCPUs (Intel Xeon).", "Our DFT code, r²SCAN DFPT Γ-point phonons, permittivity and Born charges with their ground state (49 atoms, 3×3×3 k-mesh, further k-points of its own for the field's response): 40 min on 16 vCPUs (Intel Xeon).", "Our DFT code, r²SCAN DFPT Γ-point phonons with their ground state (49 atoms, 4×4×4 k-mesh): 44 min on 16 vCPUs (Intel Xeon).", "pydefect, finite-size charge corrections, 10 runs: 2 s each on 4 vCPUs (AMD EPYC), summing to 20 s.", "Its runs, timed or not, include those on the perfect crystal, and any on an element, but not those behind its hull of competing phases."]}}